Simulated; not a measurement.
{"formula": "Ba2PdAuSb2", "space_group": "P-6m2", "property": "Mössbauer parameters", "of": {"nucleus": "121Sb"}, "method": {"name": "r²SCAN+rVV10", "program": "dft", "known_error": "In our tests its isomer shifts missed 16 measured ones by 0.5 mm/s on average, and its quadrupole couplings missed 83 measured ones of various elements, three of them Sb's, by 10% in the median."}, "notes": ["The parameters are for atoms at rest. Velocities are for the γ ray of 37.13 keV. The coupling is eQVzz, for the ground level's tabulated quadrupole moment Q of −543 mb (Stone, IAEA, INDC(NDS)-0833, 2021). A site's number counts its element's sites in the structure's order.", "The isomer shift is against InSb, from the density at the nucleus by a straight line that is fitted to the measured shifts of 16 sites. In our tests that line put InSb itself at +0.47 mm/s, and not at zero. How well it ranks similar crystals hasn't been tested.", "Spin–orbit coupling is left out, which can move the gradients at and beside Au and Sb. In our tests it moved some heavy elements' by next to nothing, and Bi's in Bi₂Se₃ by over half."], "values": {"sites": {"Sb1": {"isomer_shift_mm_per_s": 1.09, "quadrupole_coupling_mm_per_s": 11.45, "Vzz_1e21_V_per_m2": -26.1, "asymmetry": 0, "Vzz_axis": "along c"}, "Sb2": {"isomer_shift_mm_per_s": 1.37, "quadrupole_coupling_mm_per_s": 8.62, "Vzz_1e21_V_per_m2": -19.7, "asymmetry": 0, "Vzz_axis": "along c"}}, "mean_isomer_shift_mm_per_s": 1.23}, "structure": {"cell": {"a": 4.661, "c": 9.639}, "sites": [["Ba", "2g", 0, 0, 0.2431], ["Pd", "1c", "1/3", "2/3", 0], ["Au", "1f", "2/3", "1/3", 0.5], ["Sb", "1d", "1/3", "2/3", 0.5], ["Sb", "1e", "2/3", "1/3", 0]], "relaxed_in": "r²SCAN+rVV10", "starting_structure": "a calculated one from the Open Quantum Materials Database"}, "ground_state": {"method": "r²SCAN+rVV10", "program": "dft", "energy_above_hull_meV_per_atom": 0, "magnetic_order": "none"}, "notes_on_the_results": {"notes": ["By Löwdin's projections, Sb1's valence shell holds 1.58 s and 3.88 p electrons, of which the p orbital along the axis of Vzz holds 1.46 electrons, and the two across it 1.21 each on average; Sb2's valence shell holds 1.51 s and 3.75 p electrons, of which the p orbital along the axis of Vzz holds 1.41 electrons, and the two across it 1.17 each on average. These counts move charge from anions to cations, so they compare only between sites with like neighbours, and to about 0.03 electron. In our tests such counts followed large changes of a gradient, but not always those of about 10%. In a few test crystals an s electron was worth about −19 mm/s of shift, and a p electron +1."]}, "run_times": {"this_property": ["r²SCAN+rVV10 single point with electric field gradients (6 atoms, 2,700 k-points): 18 s on 16 vCPUs (AMD EPYC).", "r²SCAN+rVV10 single point with electric field gradients (6 atoms, 1,372 k-points): 27 s on 4 vCPUs (AMD EPYC).", "r²SCAN+rVV10 single point (6 atoms, 605 k-points): 27 s on 4 vCPUs (AMD EPYC).", "Together these used 8.4 vCPU-minutes."]}}